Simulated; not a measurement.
{"formula": "Yb3Pd", "space_group": "Pnma", "property": "dilute substitutional solute", "of": {"solute": "Cu"}, "method": {"name": "r²SCAN supercell, relaxed in a fixed cell and corrected for its strain", "program": "dft", "known_error": "In pure non-magnetic metals, plain r²SCAN missed 22 measured heats of solution by 0.13 eV on average and up to 0.5, 32 changes of volume by 0.6 Å³ and up to 3.8, with transition metals' the worst, and 18 bindings with a vacancy by 0.07 eV and up to 0.2, and all three heats at saturation were 0.3 to 0.7 eV too high; no compound was checked."}, "notes": ["One atom of Cu took the place of one of Pd or Yb in a supercell of 48 atoms that repeats every 9.8 Å, and the atoms were relaxed in the fixed cell. Each of three unlike sites was calculated.", "An element's sites are numbered in the order in which the structure lists them.", "The values leave out spin–orbit coupling.", "The remaining notes are on the crystal's structure and ground state.", "r²SCAN binds trivalent Yb too weakly, by about 0.6 eV for each Yb atom beyond its usual error, and divalent YbCl₂ by 0.4, in our tests against measurement. It also puts Yb's filled 4f levels too high, which narrows the gap of a compound of divalent Yb or closes it."], "caution": "The crystal's structure or ground state is in some doubt; see the notes after the results.", "structure": {"cell": {"a": 7.525, "b": 9.383, "c": 6.346}, "sites": [["Yb", "4c", 0.0349, 0.25, 0.1334], ["Yb", "8d", 0.1757, 0.0616, 0.6583], ["Pd", "4c", 0.3799, 0.25, 0.9462]], "relaxed_in": "r²SCAN", "starting_structure": "a calculated one from the Materials Project"}, "values": {"replaces": "Pd", "heat_of_solution_from_its_element_eV": -0.48, "chemical_potential_of_the_replaced_atom_for_that_heat_from_its_element_eV": -2.06, "heat_of_solution_at_saturation_eV": -0.01, "change_of_volume_Å3_per_solute_atom": -0.3}, "ground_state": {"method": "r²SCAN", "program": "dft", "energy_above_hull_meV_per_atom": 0, "magnetic_order": "none"}, "notes_on_the_results": {"notes": ["Its heat of solution on Pd is −0.48 eV, counted from fcc Cu (space group Fm-3m), so dissolving it gives off heat. That is for the growth of the host that favours the solute most, with a chemical potential, counted from the element at 0 K, of −2.06 eV for Pd, in equilibrium with elemental Yb. The heat would be 1.03 eV on Yb2 and 1.10 eV on Yb1, in the growth that favours each. So those differences needn't be site preferences. The Cu prefers the site of Pd to that of Yb2 by 1.56 eV where the host is grown poorest in Pd, and the site of Pd to that of Yb2 by 1.38 eV where it is poorest in Yb. At saturation the heat on Pd is −0.01 eV, with chemical potentials, counted from the elements at 0 K, of −0.47 eV for Cu and −2.06 eV for Pd, in equilibrium with elemental Yb and solid Yb₅Cu₃ (structure by analogy). That heat depends on how stable solid Yb₅Cu₃ really is, for which only a predicted structure was used. With little or no cost even then, it may dissolve far beyond the dilute limit, or form a compound that isn't listed.", "With the Cu on Pd, relaxing moves the nearest atoms: 8 Yb by under 0.01 Å on average. The Cu stays on the site, and as nearest neighbours has 8 Yb at 2.86 to 3.26 Å. By the cell's stress and the host's bulk modulus, each atom of Cu would shrink the crystal by 0.3 Å³, or 1% of a mean atom's volume. The Cu has next to no moment.", "On Yb2 the Cu would change the volume by −22.1 Å³, and has 3 Pd at 2.70 to 3.74 Å and 9 Yb at 3.21 to 3.73 Å. On Yb1 it would change the volume by −12.8 Å³, ends 1.11 Å off the site, and has 2 Pd at 2.61 Å and 3 Yb at 3.05 to 3.08 Å.", "No site between the atoms was calculated. Each cell was relaxed again after the Cu had been pushed 0.3 Å off its place, so that no symmetry could hold it. That gained no more than 0.02 eV. A lower form may still have been missed. Zero-point motion and the entropy of vibrations are left out.", "The remaining notes are on the crystal's structure and ground state.", "Spin–orbit coupling takes the ground state's density of states at the Fermi level from 0.89 to 5.93 per eV per atom. So large a change may come from a sharp peak, and is then unreliable."]}, "run_times": {"this_property": ["Choice of a supercell: 2 s on 16 vCPUs (AMD EPYC).", "r²SCAN single point, 10 runs: from 3.6 min (16 atoms, 360 k-points) to 24 min (48 atoms, 18 k-points, spin-polarised) on 16 vCPUs (Intel Xeon), summing to 96 min.", "r²SCAN relaxation in a fixed cell, 9 runs (48 atoms, 18 k-points): from 2.6 min (3 steps) to 6.2 min (6 steps) on 16 vCPUs (Intel Xeon), summing to 34 min.", "Together these used 35 vCPU-hours.", "Its runs, timed or not, include those on the perfect crystal, but not any shared ones behind its elements' energies and its competing phases."]}}